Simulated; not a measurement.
{"formula": "CuBrCl3", "space_group": "P-1", "property": "orbital make-up of the electronic states", "method": {"name": "r²SCAN+rVV10, with Löwdin's projections of the states", "program": "our DFT code", "known_error": "In our tests on 61 crystals, our DFT code and VASP agreed within 0.05 eV on a centre and 1 point on a share nine times in ten, but another choice of orbitals often changes a share by 10 to 60% of itself, and typically moves a centre by 0.1 eV, or by 0.3 for an early metal's d and 0.7 for a metal's p."}, "notes": ["Our DFT code projects the states on free atoms' orbitals, made orthogonal by Löwdin's method, and our own script averages over energy, so counts and shares are approximate.", "A shell's centre is the mean energy of the middle 80% of its filled states, over all its element's atoms, and its marks are the means around their 10% and 90% points. Its count includes its share of the bonds, so a formally empty shell has one too.", "Energies are from the Fermi level, and states are counted down to −12 eV, or −17 for Br 4p and Cl 3p. A shell may have gaps between its marks, so its centre is a mean and needn't be a level. Weight in a distant band can pull a mark far out, and the centre too.", "Densities of states are of both spins, and are converged to about 5%, except beside narrow peaks and in dips. Those at the Fermi level are averaged over about 0.1 eV, so beside a steep edge they take in its tail.", "The rest of the states lies in shells that aren't named, such as most elements' outer s, or in no orbital, as between the atoms. Most metals' empty p shells aren't projected on, so their neighbours' counts and shares take in part of that weight.", "These states are calculated without spin–orbit coupling, which would split Br 4p."], "caution": "The crystal's structure or ground state is in some doubt; see the notes after the results.", "values": {"filled_shells": {"Cu 3d": {"electrons_per_atom": 9.3, "centre_eV": -3.09, "lower_mark_eV": -4.9, "upper_mark_eV": -1.3}, "Br 4p": {"electrons_per_atom": 4.9, "centre_eV": -2.19, "lower_mark_eV": -5.0, "upper_mark_eV": -0.4}, "Cl 3p": {"electrons_per_atom": 5.4, "centre_eV": -2.6, "lower_mark_eV": -5.2, "upper_mark_eV": -0.8}}, "states_at_the_fermi_level_per_eV_per_atom": 0.092, "mean_states_per_eV_per_atom_in_ranges_from_the_fermi_level": {"−1.5 to 0 eV": 1.12, "−0.3 to 0 eV": 0.21, "0 to 0.3 eV": 0.25, "0 to 1.5 eV": 0.27}, "shares_at_the_fermi_level_percent": {"Cl 3p": 53, "Br 4p": 25, "Cu 3d": 19, "the rest": 3}, "states_at_the_fermi_level_per_eV_per_atom_of_its_element": {"Cu 3d": 0.088, "Br 4p": 0.12, "Cl 3p": 0.08}}, "structure": {"cell": {"a": 6.003, "b": 5.589, "c": 8.342, "alpha": 62.68, "beta": 90.79, "gamma": 79.1}, "sites": [["Cu", "2i", 0.2435, 0.4263, 0.1196], ["Br", "2i", 0.0753, 0.8747, 0.4239], ["Cl", "2i", 0.1033, 0.3187, 0.9193], ["Cl", "2i", 0.3577, 0.5248, 0.3225], ["Cl", "2i", 0.4309, 0.8473, 0.8324]], "relaxed_in": "r²SCAN+rVV10", "starting_structure": "a calculated one from the Alexandria database"}, "ground_state": {"method": "r²SCAN+rVV10", "program": "our DFT code", "energy_above_hull_meV_per_atom": 75, "magnetic_order": "none"}, "notes_on_the_results": {"notes": ["Within 1.5 eV of the Fermi level the density of states, per eV and atom and averaged over about 0.1 eV, is highest (1.62) at −0.75 eV. Within 1.5 eV of the Fermi level it is lowest (0.000) at the upper end of that range.", "The remaining notes are on the crystal's structure and ground state.", "The ground state's bands, in r²SCAN+rVV10, touch or overlap only slightly, and that functional can close a real gap."]}, "run_times": {"this_property": ["Our DFT code, r²SCAN+rVV10 single point with density of states (10 atoms, 210 k-points, 1,188-point k-mesh for the density of states): 80 s on 16 vCPUs (Intel Xeon)."]}}